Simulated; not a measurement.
{"formula": "RuTa2(P2O7)3", "space_group": "P2_1/c", "property": "Mössbauer parameters", "of": {"nucleus": "99Ru"}, "method": {"name": "r²SCAN", "program": "dft", "known_error": "In our tests its isomer shifts missed 11 measured ones by 0.06 mm/s on average, of a range of 1.9."}, "notes": ["The parameters are for atoms at rest. Velocities are for the γ ray of 89.4 keV. The coupling is eQVzz, for the excited level's tabulated quadrupole moment Q of +231 mb (Stone, IAEA, INDC(NDS)-0833, 2021).", "The isomer shift is against Ru metal, from the density at the nucleus by a straight line that is fitted to the measured shifts of 11 sites. Four of those are complex ions, which we calculated in salts of our own choice. We haven't compared this nucleus's calculated couplings with measured ones.", "Spin–orbit coupling is left out, which can move the gradients at and beside Ta. In our tests it moved some heavy elements' by next to nothing, and Bi's in Bi₂Se₃ by over half.", "The remaining notes are on the crystal's structure and ground state.", "With spin–orbit coupling a gap in r²SCAN is usually too narrow, so it needn't be nearer the real one than the gap without."], "caution": "The crystal's structure or ground state is in some doubt; see the notes after the results.", "values": {"sites": {"Ru": {"isomer_shift_mm_per_s": -1.04, "quadrupole_coupling_mm_per_s": 0.27, "Vzz_1e21_V_per_m2": 3.5, "asymmetry": 0.49, "Vzz_axis": "at 73° to its shortest bond (to O)"}}}, "structure": {"cell": {"a": 6.553, "b": 7.927, "c": 16.564, "beta": 112.35}, "sites": [["Ru", "2a", 0, 0, 0], ["Ta", "4e", 0.2933, 0.0242, 0.3332], ["P", "4e", 0.1832, 0.6048, 0.3405], ["P", "4e", 0.2067, 0.1158, 0.5191], ["P", "4e", 0.4493, 0.6073, 0.6656], ["O", "2c", 0, 0, 0.5], ["O", "4e", 0.007, 0.5747, 0.2479], ["O", "4e", 0.1505, 0.5013, 0.4085], ["O", "4e", 0.1767, 0.2187, 0.0541], ["O", "4e", 0.2032, 0.7036, 0.8565], ["O", "4e", 0.2343, 0.1186, 0.4309], ["O", "4e", 0.2746, 0.6387, 0.5789], ["O", "4e", 0.3643, 0.5755, 0.7387], ["O", "4e", 0.3841, 0.2465, 0.3059], ["O", "4e", 0.4014, 0.0192, 0.5853], ["O", "4e", 0.409, 0.5581, 0.3308]], "relaxed_in": "r²SCAN", "starting_structure": "a guess, made by putting other elements into another crystal's structure, and relaxing or resizing it with learned potentials"}, "ground_state": {"method": "r²SCAN", "program": "dft", "energy_above_hull_meV_per_atom": 2, "magnetic_order": "none"}, "notes_on_the_results": {"notes": ["By Löwdin's projections, Ru's d orbitals hold 6.71 electrons, and dxy + dx²−y² − (dxz + dyz)/2 − dz² is +0.11, with z along the axis of Vzz. These counts move charge from anions to cations, so they compare only between sites with like neighbours, and to about 0.03 electron. A positive imbalance makes Vzz more positive, but uneven p orbitals, which aren't counted, often outweigh it.", "The remaining notes are on the crystal's structure and ground state.", "The ground state's band edges weren't searched for again with spin–orbit coupling, so its gap with that may be too wide.", "In r²SCAN, a gap as narrow as this crystal's is often half the real one, or less."]}, "run_times": {"this_property": ["r²SCAN single point with electric field gradients (60 atoms, 48 k-points): 23 s on 16 vCPUs (AMD EPYC).", "r²SCAN single point (60 atoms, 48 k-points): 44 s on 16 vCPUs (AMD EPYC).", "Together these used 18 vCPU-minutes."]}}